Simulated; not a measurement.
{"formula": "Ba5Sb2O2", "space_group": "P4/mmm", "property": "refractive index and optical absorption", "method": {"name": "r²SCAN+rVV10 by independent particles, moved to HSE06's gap, without excitons, local fields, phonons or spin–orbit coupling", "program": "dft", "known_error": "In our tests on 54 crystals with direct gaps over 1.2 eV, it missed the refractive index measured below the gap by 3% on average, while Abbe numbers were about a quarter too high, and absorption near the edge was often only half the measured."}, "notes": ["If p, d or f levels of Sb form a band edge, spin–orbit coupling mixes them, which can brighten a weak or forbidden transition, though not one that parity forbids.", "The remaining notes are on the crystal's structure and ground state.", "Without spin–orbit coupling, a narrow gap in r²SCAN+rVV10 of a compound of Sb, Te, Hg or Tl can be too wide as well as too narrow.", "With spin–orbit coupling a gap in r²SCAN+rVV10 is usually too narrow, so it needn't be nearer the real one than the gap without."], "caution": "Some of these results are doubtful; see the notes after them.", "structure": {"cell": {"a": 5.334, "c": 10.475}, "sites": [["Ba", "1a", 0, 0, 0], ["Ba", "4i", 0, 0.5, 0.2817], ["Sb", "1c", 0.5, 0.5, 0], ["Sb", "1d", 0.5, 0.5, 0.5], ["O", "2g", 0, 0, 0.2432]], "relaxed_in": "r²SCAN+rVV10", "starting_structure": "a calculated one from the Alexandria database"}, "values": {"refractive_index_at_long_wavelengths": 2.73, "electronic_permittivity": 7.43, "refractive_index_at_589_nm": 2.92, "refractive_index_at_589_nm_by_polarisation": {"across c": 2.89, "along c": 2.99}, "birefringence_at_long_wavelengths": 0.152, "birefringence_at_589_nm": 0.1, "abbe_number": null, "onset_of_direct_absorption_at_1_per_μm_eV": 1.1, "onset_above_band_gap_eV": 0.24, "onset_of_direct_absorption_at_10_per_μm_eV": 1.98, "direct_absorption_at_589_nm_per_μm": 11, "efficiency_of_an_ideal_solar_cell_0.5_μm_thick_by_direct_absorption_percent": 24.4}, "ground_state": {"method": "r²SCAN+rVV10", "program": "dft", "energy_above_hull_meV_per_atom": 42, "magnetic_order": "none"}, "notes_on_the_results": {"notes": ["Every transition is moved up by 0.27 eV, which makes the least direct gap 0.87 eV, as in HSE06. That is also its band gap.", "The transition across r²SCAN+rVV10's least direct gap, at Γ, is weak: its Kane energy 2|p|²/m is 0.53 eV, as a mean over polarisations (0.80 across c and 0.00 along c). That is summed over the 2 transitions within about 0.03 eV of the lowest. The first transition at that point whose mean Kane energy is 1 eV or more lies 0.23 eV higher.", "The polarisations' onsets lie close together: their spread, from where one reaches 1 per μm to where all do, is 0.02 eV.", "Up to 8 eV, the mean ε₂, smoothed, has a peak of 9.7 at 3.5 eV.", "Light of 589 nm lies above the direct gap, so the index there is the real part of a complex one, which we haven't tested and which can change fast with the wavelength. The mean index rises by 0.0697 from 656 to 486 nm, for an Abbe number of 27.5, which doesn't count, since the crystal absorbs at or near those wavelengths.", "Sunlight (AM1.5G) offers 52.1 mA/cm² above the band gap of 0.87 eV, of which a film 500 nm thick on a mirror, with no reflection at its front, absorbs 45.9. With only the radiative loss of a perfect absorber with that gap, a film's efficiency would be 24.4%.", "Spin–orbit coupling, which is left out, narrows the least direct gap by 0.19 eV, and may move the onsets by as much.", "The onsets share the error of HSE06's gap. In our tests on 27 semiconductors to which it gave under 1 eV, HSE06 missed the measured gap by 0.2 eV on average."]}, "run_times": {"this_property": ["HSE06 single point with band energies (9 atoms, 75 k-points, bands at 4 k-points): 19 s on 16 vCPUs (AMD EPYC).", "r²SCAN+rVV10 single point with independent-particle optics, 2 runs (9 atoms, 128 k-points): 27 s (1 k-point for the optics, 41 empty bands) and 11 min (77 empty bands) on 4 vCPUs (AMD EPYC).", "Together these used 52 vCPU-minutes."]}}